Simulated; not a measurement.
{"formula": "CsLiZrS3", "space_group": "Cmcm", "property": "elastic stiffness", "method": {"name": "r²SCAN, from the stresses under strains of about 1% with the atoms relaxed, at 0 K", "program": "dft", "known_error": "In our tests of r²SCAN on semiconductors and insulators without moments, the bulk modulus was typically 6% from the measured one (167 crystals), and the shear modulus 4%, mostly too high (57)."}, "notes": ["The constants are the independent ones, in Voigt's notation, with x along a and y in the plane of a and b.", "The first three moduli are a polycrystal's, as Hill's means of Reuss's and Voigt's bounds, and they give the sound speeds and the Debye temperature. The hydrostatic bulk modulus is a single crystal's, in the limit of zero pressure. The minimum conductivity is Cahill's estimate of what vibrations alone would carry in the same solid fully disordered, at high temperature, and isn't the crystal's.", "An elastically stable crystal can still have unstable vibrations.", "The remaining notes are on the crystal's structure and ground state.", "The gap in r²SCAN is typically 20 to 30% too narrow, by our tests."], "structure": {"cell": {"a": 3.846, "b": 15.249, "c": 10.089}, "sites": [["Cs", "4c", 0, 0.2626, 0.25], ["Li", "4c", 0, 0.5418, 0.25], ["Zr", "4a", 0, 0, 0], ["S", "4c", 0, 0.9555, 0.25], ["S", "8f", 0, 0.3891, 0.5433]], "relaxed_in": "r²SCAN", "starting_structure": "a calculated one, made by putting other elements into a structure from the Materials Project or the Crystallography Open Database and relaxing it with the learned potential PET-OMat"}, "values": {"bulk_modulus_GPa": 37.6, "shear_modulus_GPa": 26.0, "young_modulus_GPa": 63.3, "poisson_ratio": 0.22, "elastically_stable": true, "elastic_constants_GPa": {"C11": 96.1, "C12": 14.6, "C13": 18.3, "C22": 47.9, "C23": 17.9, "C33": 118, "C44": 19.4, "C55": 36.1, "C66": 15.4}, "density_g_per_cm3": 3.67, "hydrostatic_bulk_modulus_GPa": 34.8, "bulk_modulus_bounds_GPa": [34.8, 40.4], "shear_modulus_bounds_GPa": [23.7, 28.2], "universal_anisotropy_index": 1.1, "bulk_over_shear_modulus": 1.45, "young_moduli_along_x_y_z_GPa": [90.2, 43.7, 109], "linear_compressibilities_along_x_y_z_per_TPa": [6.91, 17.0, 4.84], "longitudinal_sound_speed_km_per_s": 4.43, "transverse_sound_speed_km_per_s": 2.66, "mean_sound_speed_km_per_s": 2.94, "debye_temperature_K": 301, "minimum_lattice_thermal_conductivity_W_per_m_K": 0.64}, "ground_state": {"method": "r²SCAN", "program": "dft", "energy_above_hull_meV_per_atom": 7, "magnetic_order": "none"}, "run_times": {"this_property": ["r²SCAN relaxation in a fixed cell for the elastic constants, 7 runs (12 atoms, 81 k-points): from 6 s (3 steps) to 34 s (4 steps) on 16 vCPUs (Intel Xeon), summing to 1.9 min."]}}